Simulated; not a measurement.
{"formula": "TaV5S2", "space_group": "Immm", "property": "relaxed structure and formation energy", "method": {"name": "r²SCAN", "program": "dft", "known_error": "On magnetic metals in our tests, it missed measured formation enthalpies by 0.08 eV per atom and volumes by 2% on average. Its competing phases and elements may have used any of our builds. Put on one zero, their energies agreed within 0.13 meV per atom in nine of ten, but about one magnetic run in fifty ended in another state."}, "notes": ["A learned potential took the relaxation's first steps, and DFT finished it. No distortion of lower symmetry was looked for, except any that an order of spins or orbitals brings, so the crystal may be unstable against one.", "The values with spin–orbit coupling rest on a further run, with no atom moved and the spins started along c. All the others leave it out.", "The hull is built from a list of measured and predicted phases of these elements, in the same method. Most of those were relaxed by a learned potential and then loosely by DFT, which in a few left the potential's cell as it was.", "In our tests the cohesive energies of 22 transition metals missed by 0.4 eV per atom on average, and a compound carries its elements' errors in proportion.", "The states at the Fermi level are averaged over about 0.1 eV.", "A label such as V1 counts that element's sites, in the structure's order.", "The formation energy is relative to bcc Ta, bcc V and orthorhombic S₈.", "Our list of phases has no other structure of this formula, so none was compared."], "caution": "Some of these results are doubtful; see the notes after them.", "values": {"formation_energy_eV_per_atom": -0.564, "energy_above_hull_meV_per_atom": 146, "cohesive_energy_eV_per_atom": 5.22, "band_gap_eV": 0.0, "states_at_fermi_level_per_eV_per_atom": 0.72, "unenhanced_sommerfeld_coefficient_mJ_per_K2_per_mol_of_atoms": 1.69, "density_g_per_cm3": 7.51, "volume_Å3_per_atom": 13.82, "magnetic_order": "antiferromagnetic", "kind_of_order_is_decided_in_this_method": false, "net_moment_μB_per_formula_unit": 0.0, "formation_energy_with_spin_orbit_eV_per_atom": -0.567, "band_gap_with_spin_orbit_eV": 0.0, "states_at_fermi_level_with_spin_orbit_per_eV_per_atom": 0.73, "dimensions_of_bonding": 3, "is_polar": false, "nearest_neighbours_Å": {"V–S": 2.34, "Ta–V": 2.7}, "neighbours": {"Ta": "10 V (8 at 2.70 and 2 at 3.07 Å) and 2 Ta at 3.12 Å [distorted cuboctahedron]", "V1": "2 S at 2.46 Å, 10 V (8 at 2.68 and 2 at 3.12 Å) and 2 Ta at 3.07 Å", "V2": "3 S (1 at 2.34 and 2 at 2.35 Å), 9 V (2 at 2.68 and 7 at 3.04 to 3.13 Å) and 2 Ta at 2.70 Å", "S": "7 V (2 at 2.34, 4 at 2.35 and 1 at 2.46 Å)"}, "lowest_mixture_of_other_formulas": [{"formula": "VS", "space_group": "P6_3/mmc", "share_of_atoms": 0.5, "formation_energy_eV_per_atom": -1.319, "structure_is_from": "the Materials Project"}, {"formula": "TaV2", "space_group": "P6_3/mmc", "share_of_atoms": 0.375, "formation_energy_eV_per_atom": -0.136, "structure_is_by_analogy": true}, {"formula": "V", "share_of_atoms": 0.125}], "energy_above_that_mixture_meV_per_atom": 146}, "structure": {"cell": {"a": 3.119, "b": 6.133, "c": 11.557}, "sites": [["Ta", "2a", 0, 0, 0], ["V", "2d", 0.5, 0, 0.5], ["V", "8l", 0, 0.2478, 0.3648], ["S", "4j", 0.5, 0, 0.2873]], "relaxed_in": "r²SCAN", "before_relaxation": {"source": "a calculated one from the Alexandria database", "space_group": "Immm", "cell": {"a": 3.122, "b": 6.193, "c": 11.524}, "sites": [["Ta", "2a", 0, 0, 0], ["V", "2d", 0.5, 0, 0.5], ["V", "8l", 0, 0.248, 0.3642], ["S", "4j", 0.5, 0, 0.287]]}}, "notes_on_the_results": {"notes": ["Through its 2 S, V1 shares corners with 12 V (V–S–V 68 to 139°). Through its 3 S, V2 shares edges with 3 V, and corners with 12 V (V–S–V 68 to 139°). That count leaves out Ta.", "The TaV₂ in the mixture lies 15 meV per atom below a measured form, which is in space group Fd-3m (COD 1527465).", "The magnetic order is undecided, since the lowest states are too close to rank with confidence. DFT often gives a metal weak moments that the real one lacks, so this one's may not be real."]}, "run_times": {"relaxation_and_ground_state": ["The learned potential PET-OMat, first guess at the structure, which DFT may not use (8 atoms): 7 s on 4 vCPUs (Intel Xeon).", "r²SCAN single point, 11 runs (8 atoms): from 7 s (432 k-points, light settings) to 25 s (288 k-points, spin-polarised, light settings) on 4 vCPUs (AMD EPYC), summing to 2.8 min.", "r²SCAN single point, 9 runs (spin-polarised): from 14 s (8 atoms, 960 k-points) to 43 s (16 atoms, 216 k-points, light settings) on 16 vCPUs, summing to 3.6 min.", "r²SCAN relaxation, 4 runs (8 atoms): from 14 s (432 k-points, spin-polarised, 7 steps) to 72 s (960 k-points, spin-polarised, 6 steps) on 16 vCPUs, summing to 2.2 min.", "r²SCAN single point with band energies (8 atoms, 960 k-points, bands at 371 k-points, spin-polarised): 32 s on 16 vCPUs (AMD EPYC).", "r²SCAN single point with density of states (8 atoms, 225 k-points, 1,800-point k-mesh for the density of states, spin-polarised): 64 s on 16 vCPUs (Intel Xeon).", "r²SCAN+SOC single point with density of states (8 atoms, 225 k-points, 1,800-point k-mesh for the density of states): 60 s on 16 vCPUs (Intel Xeon).", "Together these used 2.4 vCPU-hours."]}}